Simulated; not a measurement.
{"formula": "Li2NH", "space_group": "Pnma", "property": "effective masses", "method": {"name": "r²SCAN without spin–orbit coupling or phonons, as the bare bands' conductivity masses, averaged over each edge's carriers at 300 K", "program": "The DFT code and BoltzTraP2 26.3.1", "known_error": "In our tests against HSE06 with spin–orbit coupling, r²SCAN's mean masses were 8% off for the electrons of 12 semiconductors and 13% off for the holes of nine, which were mostly too light."}, "notes": ["A carrier's mass is the harmonic mean over directions.", "The distance to the next band is the least at one k-point, among the states within 0.1 eV of the edge.", "The remaining notes are on the crystal's structure and ground state.", "The gap in r²SCAN is typically 20 to 30% too narrow, by our tests."], "caution": "The crystal's structure or ground state is in some doubt; see the notes after the results.", "structure": {"cell": {"a": 5.914, "b": 3.477, "c": 6.209}, "sites": [["Li", "4c", 0.12, 0.25, 0.0752], ["Li", "4c", 0.1599, 0.25, 0.7134], ["N", "4c", 0.2899, 0.25, 0.3967], ["H", "4c", 0.1158, 0.25, 0.396]], "relaxed_in": "r²SCAN", "starting_structure": "a calculated one from the Alexandria database"}, "values": {"electron_mass_mₑ": 0.58, "electron_masses_by_direction_mₑ": {"along c": 0.52, "along b": 0.59, "along a": 0.67}, "electron_density_of_states_mass_mₑ": 0.57, "effective_density_of_conduction_states_at_300_K_per_cm3": 1.1e+19, "conduction_bottom_at": "Γ", "distance_to_the_next_conduction_band_eV": 1.58, "hole_mass_mₑ": 1.7, "hole_masses_by_direction_mₑ": {"along b": 0.7, "along c": 5.4, "along a": 7.1}, "hole_density_of_states_mass_mₑ": 4.0, "effective_density_of_valence_states_at_300_K_per_cm3": 2e+20, "valence_top_at": "Γ", "distance_to_the_next_valence_band_eV": 0.0}, "ground_state": {"method": "r²SCAN", "program": "dft", "energy_above_hull_meV_per_atom": 26, "magnetic_order": "none"}, "notes_on_the_results": {"notes": ["The remaining notes are on the crystal's structure and ground state.", "The crystal lies 26 meV per atom above another structure of this formula, one from the Materials Project in space group Pnma too but with its atoms arranged differently."]}, "run_times": {"this_property": ["r²SCAN single point with band energies, 3 runs (16 atoms, 72 k-points): from 6 s (bands at 1 k-point) to 9 s (bands at 81 k-points) on 4 vCPUs (Intel Xeon), summing to 23 s.", "r²SCAN single point with band energies, 4 runs (16 atoms, 72 k-points): from 5 s (bands at 199 k-points) to 8 s (bands at 320 k-points) on 16 vCPUs (Intel Xeon), summing to 26 s.", "BoltzTraP2, band interpolation and Boltzmann transport (16 atoms, 5 bands, 539 irreducible k-points): 31 s on 4 vCPUs (AMD EPYC).", "Together these used 11 vCPU-minutes."]}}